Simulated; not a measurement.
{"formula": "LaBiO3", "space_group": "Pnma", "property": "effective masses", "method": {"name": "r²SCAN without spin–orbit coupling or phonons, as the bare bands' conductivity masses, averaged over each edge's carriers at 300 K", "program": "The DFT code and BoltzTraP2 26.3.1", "known_error": "Without spin–orbit coupling, masses in compounds of Tl, Pb, Bi, Po or At can be far off, and in our tests on two lead chalcogenides were about four times the measured ones or more."}, "notes": ["A carrier's mass is the harmonic mean over directions.", "The distance to the next band is the least at one k-point, among the states within 0.1 eV of the edge.", "Spin–orbit coupling on its heavy atoms can change the masses markedly.", "Coordinates of k are in the reciprocal axes of the conventional cell.", "The remaining notes are on the crystal's structure and ground state.", "With spin–orbit coupling a gap in r²SCAN is usually too narrow, so it needn't be nearer the real one than the gap without."], "structure": {"cell": {"a": 6.55, "b": 8.756, "c": 6}, "sites": [["La", "4a", 0, 0, 0], ["Bi", "4c", 0.0225, 0.25, 0.4868], ["O", "4c", 0.4345, 0.25, 0.6736], ["O", "8d", 0.1728, 0.5764, 0.6508]], "relaxed_in": "r²SCAN", "starting_structure": "a calculated one from the Alexandria database"}, "values": {"electron_mass_mₑ": 1.3, "electron_masses_by_direction_mₑ": {"along a": 1.1, "along c": 1.2, "along b": 2.0}, "electron_density_of_states_mass_mₑ": 3.3, "effective_density_of_conduction_states_at_300_K_per_cm3": 1.5e+20, "conduction_bottom_at": "near k = (0, 0.15, 0.01)", "distance_to_the_next_conduction_band_eV": 0.0, "hole_mass_mₑ": 1.3, "hole_masses_by_direction_mₑ": {"along c": 1.1, "along a": 1.1, "along b": 2.1}, "hole_density_of_states_mass_mₑ": 1.3, "effective_density_of_valence_states_at_300_K_per_cm3": 3.9e+19, "valence_top_at": "Γ", "distance_to_the_next_valence_band_eV": 0.28}, "ground_state": {"method": "r²SCAN", "program": "dft", "energy_above_hull_meV_per_atom": 79, "magnetic_order": "none"}, "notes_on_the_results": {"notes": ["The conduction band comes within 0.02 eV of its bottom at Γ too.", "The remaining notes are on the crystal's structure and ground state.", "Without spin–orbit coupling, a wide gap in r²SCAN of an oxide of Bi is typically within about 10% of the measured edge of absorption."]}, "run_times": {"this_property": ["r²SCAN single point with band energies, 6 runs (20 atoms, 36 k-points): from 12 s (bands at 39 k-points) to 29 s (bands at 320 k-points) on 16 vCPUs (AMD EPYC), summing to 2.1 min.", "r²SCAN single point with band energies (20 atoms, 36 k-points, bands at 1 k-point): 13 s on 4 vCPUs (AMD EPYC).", "BoltzTraP2, band interpolation and Boltzmann transport (20 atoms, 6 bands, 532 irreducible k-points): 16 s on 4 vCPUs (AMD EPYC).", "Together these used 36 vCPU-minutes."]}}